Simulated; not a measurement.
{"formula": "CrP4O11", "space_group": "P2_1/c", "property": "band gap and magnetic moments under pressure", "method": {"name": "r²SCAN+U (U = 1 eV on Cr), from cells of slightly less and more volume with the shape and atoms relaxed, at 0 K", "program": "dft", "known_error": "In our tests of r²SCAN on nine mostly stiff crystals without moments, the gap's dE/d ln V was on average 1.0 eV from the measured one and its dE/dP 7 meV per GPa, though a soft crystal's error per GPa can be many times that, and those tests say nothing of a magnet's slopes."}, "notes": ["The remaining notes are on the crystal's structure and ground state.", "In our tests on oxides, the gap in r²SCAN with a U missed measured ones by 0.5 eV on average, and was about as often too wide as too narrow.", "r²SCAN+U can choose the wrong magnetic order, or give one to a crystal that really has none."], "caution": "Some of these results are doubtful; see the notes after them.", "values": {"gap_slope_with_pressure_meV_per_GPa": null, "gap_slope_with_log_volume_eV": null, "least_direct_gap_slope_with_log_volume_eV": null, "log_moment_slope_with_log_volume": null, "hydrostatic_bulk_modulus_GPa": null}, "structure": {"cell": {"a": 5.161, "b": 22.905, "c": 7.439, "beta": 106.48}, "sites": [["Cr", "4e", 0.0327, 0.1202, 0.3638], ["P", "4e", 0.3383, 0.0743, 0.8216], ["P", "4e", 0.2669, 0.6811, 0.5926], ["P", "4e", 0.421, 0.7014, 1.0018], ["P", "4e", 0.477, 0.0426, 0.2202], ["O", "4e", 0.087, 0.0834, 0.6746], ["O", "4e", 0.0113, 0.6687, 0.4533], ["O", "4e", 0.271, 0.6756, 0.1245], ["O", "4e", 0.3372, 0.0643, 0.3542], ["O", "4e", 0.2846, 0.0563, 1.0113], ["O", "4e", 0.2297, 0.699, 0.7877], ["O", "4e", 0.242, 0.5595, 0.2701], ["O", "4e", 0.3059, 0.1811, 0.4952], ["O", "4e", 0.5267, 0.1291, 0.8678], ["O", "4e", 0.4597, 0.5277, 0.7186], ["O", "4e", 0.4486, 0.7295, 0.5394]], "relaxed_in": "r²SCAN+U (U = 1 eV on Cr)", "starting_structure": "a calculated one from the Materials Project"}, "ground_state": {"method": "r²SCAN+U", "program": "dft", "energy_above_hull_meV_per_atom": 67, "band_gap_eV": 2.33, "magnetic_order": "ferromagnetic", "kind_of_order_is_decided_in_this_method": false}, "notes_on_the_results": {"notes": ["Under pressure the structure rearranges, with atoms moving by up to 0.13 Å, so the numbers that follow may be far off, and don't count as results. With 2% less and more volume (steps of 0.02 in ln V), and the shape and atoms relaxed, in the same magnetic order, the pressure changes by +0.50 and −0.45 GPa, which is a bulk modulus of 23.7 GPa. Each 1% of volume changes a by 0.63%, b by −0.08% and c by 0.50%, and the angles too. The r²SCAN+U gap changes by +33 meV when squeezed and by −42 meV when stretched. Those make no single slope. The squeezed side alone gives a dE/d ln V of −1.67 eV and the stretched side −2.11, and neither counts as a result. The least direct gap changes by +35 meV when squeezed and by −45 meV when stretched. Those make no single slope. The squeezed side alone gives a dE/d ln V of −1.75 eV and the stretched side −2.25, and neither counts as a result. The integral of the spin density's size, which is 0.26 μB per atom, changes by +0.04% when squeezed and by −0.05% when stretched, so d ln m/d ln V is −0.02. The net moment doesn't change.", "Its elastic constants didn't settle whether the structure is mechanically stable, and these results are for it with its symmetry kept.", "The remaining notes are on the crystal's structure and ground state.", "The crystal's relaxation moved far from the starting structure.", "The magnetic order is undecided, since the lowest states are too close to rank with confidence."]}, "run_times": {"this_property": ["r²SCAN+U relaxation in a fixed cell, 9 runs (64 atoms, 48 k-points, spin-polarised): from 2.5 min (2 steps) to 8.9 min (9 steps) on 16 vCPUs (Intel Xeon), summing to 53 min.", "r²SCAN+U single point with band energies, 3 runs (64 atoms, 48 k-points, spin-polarised): from 2.5 min (bands at 46 k-points) to 2.6 min (bands at 45 k-points) on 16 vCPUs (Intel Xeon), summing to 7.7 min.", "Together these used 16 vCPU-hours."]}}